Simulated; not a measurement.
{"material": "amorphous B₀.₅Mg₀.₅O₀.₉₁N₀.₂₃ on 4H-SiC", "family": "amorphous insulators on GaN and silicon carbide", "design": {"channel": "4H-SiC", "host": "B", "guest": "Mg", "share": 0.5, "nitrogen": 0.2}, "what": "one periodic stack of amorphous B₀.₅Mg₀.₅O₀.₉₁N₀.₂₃ and 4H-SiC(0001), with two interfaces", "formula": "Mg30B30C120H24N16O63Si120", "method": "Quenched from the melt with the learned potential PET-MAD, and partly relaxed in r²SCAN with the channel's inner planes held. The barriers use this stack's line-up, HSE06 edges for the channel, and dielectric-dependent PBE0 edges for the vibrating glass. The channel is two mirrored halves, whose backs are capped with hydrogen and face each other across a gap.", "check_against_measurements": {"summary": "Barriers for holes were compared with 18 photoemission values from three groups, mostly of simple oxides on GaN. A change of insulator within one group's values was 0.63 eV off, against 1.03 eV for predicting no change, but among the metal oxides alone it was hardly better than predicting no change. Barriers for electrons failed the same check (1.6 eV off, no better than no change), and oxynitrides, the interface's own dipole and the other properties are unchecked.", "properties": {"barrier for holes": {"bar": "missed, with an error in a change of 0.63 eV, where 0.5 was allowed and predicting no change gives 1.03", "least_change_taken_as_resolved": "0.65 eV"}}, "failed": {"barrier for electrons": "an error in a change of 1.63 eV, against a bar of 0.50 and 1.60 for predicting no change"}}, "known_limit": "Against 12 measured cases on GaN and SiC, ten of this method's conduction edges were within about 0.8 eV, as often high as low. MgO's was about 3 eV too low, and that of an oxide of Al and Ti 1.5 eV too high. So a change in the barrier for electrons between insulators was no better than predicting none.", "caveats": ["By our own rule, a cell is partly crystallised if its cations' strongest Bragg peak is over half a perfect crystal's. Glassy ones have 0.15 to 0.4 of it, and some lie between.", "The hybrid's gaps of these glasses can miss those of real films by about 2 eV either way. Silica's is 9.9 eV against a measured 8.9 (Afanas'ev and Stesmans, 2000), and MgO's barriers on GaN are 2.3 eV for holes and 0.1 for electrons, against a measured 1.2 and 2.8 (Supardan and colleagues, 2019)."], "why_null": "On GaN, this method put the conduction edge about 3 eV too low for MgO, and 1.5 eV too high for an oxide of Al and Ti, so it gives no barrier for electrons for insulators like those.", "quench_ps": 13.8, "partly_crystallised": false, "strongest_bragg_peak_of_the_cations": 0.22, "barriers_ev": {"electrons": null, "holes": 2.605}, "r2scan_gap_at_one_k_point_ev": 1.784, "largest_force_left_ev_angstrom": 0.105, "structure_from_learned_potential": {"lattice_angstrom": [[9.228, 5.328, 0.0], [-9.228, 5.328, 0.0], [0.0, 0.0, 46.93]], "sites_fractional": [["Si", 0.0008, 0.5056, 0.5846], ["Si", 0.1621, 0.8362, 0.5811], ["Si", 0.9944, 0.0092, 0.5831], ["Si", 0.1681, 0.3393, 0.5851], ["Si", 0.3348, 0.6706, 0.5839], ["Si", 0.333, 0.168, 0.5832], ["Si", 0.5005, 0.5025, 0.5858], ["Si", 0.6623, 0.8361, 0.5848], ["Si", 0.4949, 0.001, 0.5841], ["Si", 0.6674, 0.3392, 0.5836], ["Si", 0.84, 0.6802, 0.5858], ["Si", 0.8311, 0.171, 0.5837], ["C", 0.1665, 0.6697, 0.5705], ["C", 0.3312, 0.0018, 0.5697], ["C", 0.1668, 0.1722, 0.571], ["C", 0.333, 0.5025, 0.5708], ["C", 0.4992, 0.8371, 0.5703], ["C", 0.5, 0.3353, 0.5708], ["C", 0.6686, 0.6717, 0.5719], ["C", 0.827, 0.0033, 0.5703], ["C", 0.6642, 0.1699, 0.5705], ["C", 0.8344, 0.5079, 0.5715], ["C", 0.9985, 0.8421, 0.5696], ["C", 0.0003, 0.3368, 0.5713], ["Si", 0.1666, 0.6666, 0.5302], ["Si", 0.3333, 0.0004, 0.5298], ["Si", 0.1669, 0.168, 0.5304], ["Si", 0.3332, 0.5001, 0.5307], ["Si", 0.5001, 0.8338, 0.5303], ["Si", 0.5002, 0.3339, 0.5305], ["Si", 0.6671, 0.6675, 0.5312], ["Si", 0.8316, 0.0002, 0.5302], ["Si", 0.6661, 0.1669, 0.5303], ["Si", 0.8333, 0.5017, 0.5308], ["Si", 0.9989, 0.8345, 0.5299], ["Si", 0.0003, 0.334, 0.5306], ["C", 0.1667, 0.5, 0.517], ["C", 0.3333, 0.8333, 0.517], ["C", 0.1667, 1.0, 0.517], ["C", 0.3333, 0.3333, 0.517], ["C", 0.5, 0.6667, 0.517], ["C", 0.5, 0.1667, 0.517], ["C", 0.6667, 0.5, 0.517], ["C", 0.8333, 0.8333, 0.517], ["C", 0.6667, 1.0, 0.517], ["C", 0.8333, 0.3333, 0.517], ["C", 0.0, 0.6667, 0.517], ["C", 0.0, 0.1667, 0.517], ["Si", 0.1667, 0.5, 0.4766], ["Si", 0.3333, 0.8333, 0.4766], ["Si", 0.1667, 1.0, 0.4766], ["Si", 0.3333, 0.3333, 0.4766], ["Si", 0.5, 0.6667, 0.4766], ["Si", 0.5, 0.1667, 0.4766], ["Si", 0.6667, 0.5, 0.4766], ["Si", 0.8333, 0.8333, 0.4766], ["Si", 0.6667, 1.0, 0.4766], ["Si", 0.8333, 0.3333, 0.4766], ["Si", 0.0, 0.6667, 0.4766], ["Si", 0.0, 0.1667, 0.4766], ["C", 0.1667, 0.6667, 0.4632], ["C", 0.3333, 0.0, 0.4632], ["C", 0.1667, 0.1667, 0.4632], ["C", 0.3333, 0.5, 0.4632], ["C", 0.5, 0.8333, 0.4632], ["C", 0.5, 0.3333, 0.4632], ["C", 0.6667, 0.6667, 0.4632], ["C", 0.8333, 0.0, 0.4632], ["C", 0.6667, 0.1667, 0.4632], ["C", 0.8333, 0.5, 0.4632], ["C", 0.0, 0.8333, 0.4632], ["C", 0.0, 0.3333, 0.4632], ["Si", 0.1667, 0.6667, 0.423], ["Si", 0.3333, 0.0, 0.423], ["Si", 0.1667, 0.1667, 0.423], ["Si", 0.3333, 0.5, 0.423], ["Si", 0.5, 0.8333, 0.423], ["Si", 0.5, 0.3333, 0.423], ["Si", 0.6667, 0.6667, 0.423], ["Si", 0.8333, 0.0, 0.423], ["Si", 0.6667, 0.1667, 0.423], ["Si", 0.8333, 0.5, 0.423], ["Si", 0.0, 0.8333, 0.423], ["Si", 0.0, 0.3333, 0.423], ["C", 1.0, 0.5, 0.4097], ["C", 0.1667, 0.8333, 0.4097], ["C", 0.0, 0.0, 0.4097], ["C", 0.1667, 0.3333, 0.4097], ["C", 0.3333, 0.6667, 0.4097], ["C", 0.3333, 0.1667, 0.4097], ["C", 0.5, 0.5, 0.4097], ["C", 0.6667, 0.8333, 0.4097], ["C", 0.5, 1.0, 0.4097], ["C", 0.6667, 0.3333, 0.4097], ["C", 0.8333, 0.6667, 0.4097], ["C", 0.8333, 0.1667, 0.4097], ["Si", 1.0, 0.5, 0.3693], ["Si", 0.1667, 0.8333, 0.3693], ["Si", 0.0, 0.0, 0.3693], ["Si", 0.1667, 0.3333, 0.3693], ["Si", 0.3333, 0.6667, 0.3693], ["Si", 0.3333, 0.1667, 0.3693], ["Si", 0.5, 0.5, 0.3693], ["Si", 0.6667, 0.8333, 0.3693], ["Si", 0.5, 1.0, 0.3693], ["Si", 0.6667, 0.3333, 0.3693], ["Si", 0.8333, 0.6667, 0.3693], ["Si", 0.8333, 0.1667, 0.3693], ["C", 0.1667, 0.6667, 0.3559], ["C", 0.3333, 0.0, 0.3559], ["C", 0.1667, 0.1667, 0.3559], ["C", 0.3333, 0.5, 0.3559], ["C", 0.5, 0.8333, 0.3559], ["C", 0.5, 0.3333, 0.3559], ["C", 0.6667, 0.6667, 0.3559], ["C", 0.8333, 0.0, 0.3559], ["C", 0.6667, 0.1667, 0.3559], ["C", 0.8333, 0.5, 0.3559], ["C", 0.0, 0.8333, 0.3559], ["C", 0.0, 0.3333, 0.3559], ["H", 0.1667, 0.6667, 0.3331], ["H", 0.3333, 0.0, 0.3331], ["H", 0.1667, 0.1667, 0.3331], ["H", 0.3333, 0.5, 0.3331], ["H", 0.5, 0.8333, 0.3331], ["H", 0.5, 0.3333, 0.3331], ["H", 0.6667, 0.6667, 0.3331], ["H", 0.8333, 0.0, 0.3331], ["H", 0.6667, 0.1667, 0.3331], ["H", 0.8333, 0.5, 0.3331], ["H", 0.0, 0.8333, 0.3331], ["H", 0.0, 0.3333, 0.3331], ["Si", 0.9986, 0.4947, 0.9997], ["Si", 0.1704, 0.8345, 0.9974], ["Si", 0.0038, 0.0069, 0.9996], ["Si", 0.174, 0.3392, 0.0011], ["Si", 0.3313, 0.6628, 0.0019], ["Si", 0.3315, 0.164, 0.9972], ["Si", 0.4949, 0.506, 0.9991], ["Si", 0.6697, 0.8336, 0.0004], ["Si", 0.4995, 0.9988, 0.9979], ["Si", 0.666, 0.3352, 0.0068], ["Si", 0.8295, 0.6718, 0.9988], ["Si", 0.8389, 0.1709, 0.0013], ["C", 0.1635, 0.665, 0.013], ["C", 0.3348, 0.001, 0.0124], ["C", 0.1703, 0.1701, 0.0136], ["C", 0.3343, 0.5012, 0.0159], ["C", 0.5009, 0.8333, 0.0126], ["C", 0.4986, 0.3361, 0.0114], ["C", 0.6643, 0.6659, 0.0138], ["C", 0.8338, 0.0025, 0.0136], ["C", 0.6682, 0.1682, 0.0129], ["C", 0.8338, 0.504, 0.0123], ["C", 0.0009, 0.8353, 0.0116], ["C", 0.0033, 0.3339, 0.0144], ["Si", 0.1661, 0.6666, 0.0533], ["Si", 0.3328, 0.9996, 0.0527], ["Si", 0.1673, 0.1667, 0.0534], ["Si", 0.3336, 0.5003, 0.0547], ["Si", 0.4999, 0.8332, 0.0532], ["Si", 0.4987, 0.3337, 0.0536], ["Si", 0.6659, 0.6667, 0.0537], ["Si", 0.8338, 0.0005, 0.0537], ["Si", 0.6665, 0.1661, 0.0541], ["Si", 0.8342, 0.5019, 0.0539], ["Si", 0.0007, 0.8341, 0.0526], ["Si", 0.0015, 0.3336, 0.0541], ["C", 0.1667, 0.5, 0.0669], ["C", 0.3333, 0.8333, 0.0669], ["C", 0.1667, 1.0, 0.0669], ["C", 0.3333, 0.3333, 0.0669], ["C", 0.5, 0.6667, 0.0669], ["C", 0.5, 0.1667, 0.0669], ["C", 0.6667, 0.5, 0.0669], ["C", 0.8333, 0.8333, 0.0669], ["C", 0.6667, 1.0, 0.0669], ["C", 0.8333, 0.3333, 0.0669], ["C", 0.0, 0.6667, 0.0669], ["C", 0.0, 0.1667, 0.0669], ["Si", 0.1667, 0.5, 0.1073], ["Si", 0.3333, 0.8333, 0.1073], ["Si", 0.1667, 1.0, 0.1073], ["Si", 0.3333, 0.3333, 0.1073], ["Si", 0.5, 0.6667, 0.1073], ["Si", 0.5, 0.1667, 0.1073], ["Si", 0.6667, 0.5, 0.1073], ["Si", 0.8333, 0.8333, 0.1073], ["Si", 0.6667, 1.0, 0.1073], ["Si", 0.8333, 0.3333, 0.1073], ["Si", 0.0, 0.6667, 0.1073], ["Si", 0.0, 0.1667, 0.1073], ["C", 0.1667, 0.6667, 0.1207], ["C", 0.3333, 0.0, 0.1207], ["C", 0.1667, 0.1667, 0.1207], ["C", 0.3333, 0.5, 0.1207], ["C", 0.5, 0.8333, 0.1207], ["C", 0.5, 0.3333, 0.1207], ["C", 0.6667, 0.6667, 0.1207], ["C", 0.8333, 0.0, 0.1207], ["C", 0.6667, 0.1667, 0.1207], ["C", 0.8333, 0.5, 0.1207], ["C", 0.0, 0.8333, 0.1207], ["C", 0.0, 0.3333, 0.1207], ["Si", 0.1667, 0.6667, 0.161], ["Si", 0.3333, 0.0, 0.161], ["Si", 0.1667, 0.1667, 0.161], ["Si", 0.3333, 0.5, 0.161], ["Si", 0.5, 0.8333, 0.161], ["Si", 0.5, 0.3333, 0.161], ["Si", 0.6667, 0.6667, 0.161], ["Si", 0.8333, 0.0, 0.161], ["Si", 0.6667, 0.1667, 0.161], ["Si", 0.8333, 0.5, 0.161], ["Si", 0.0, 0.8333, 0.161], ["Si", 0.0, 0.3333, 0.161], ["C", 1.0, 0.5, 0.1743], ["C", 0.1667, 0.8333, 0.1743], ["C", 0.0, 0.0, 0.1743], ["C", 0.1667, 0.3333, 0.1743], ["C", 0.3333, 0.6667, 0.1743], ["C", 0.3333, 0.1667, 0.1743], ["C", 0.5, 0.5, 0.1743], ["C", 0.6667, 0.8333, 0.1743], ["C", 0.5, 1.0, 0.1743], ["C", 0.6667, 0.3333, 0.1743], ["C", 0.8333, 0.6667, 0.1743], ["C", 0.8333, 0.1667, 0.1743], ["Si", 1.0, 0.5, 0.2146], ["Si", 0.1667, 0.8333, 0.2146], ["Si", 0.0, 0.0, 0.2146], ["Si", 0.1667, 0.3333, 0.2146], ["Si", 0.3333, 0.6667, 0.2146], ["Si", 0.3333, 0.1667, 0.2146], ["Si", 0.5, 0.5, 0.2146], ["Si", 0.6667, 0.8333, 0.2146], ["Si", 0.5, 1.0, 0.2146], ["Si", 0.6667, 0.3333, 0.2146], ["Si", 0.8333, 0.6667, 0.2146], ["Si", 0.8333, 0.1667, 0.2146], ["C", 0.1667, 0.6667, 0.228], ["C", 0.3333, 0.0, 0.228], ["C", 0.1667, 0.1667, 0.228], ["C", 0.3333, 0.5, 0.228], ["C", 0.5, 0.8333, 0.228], ["C", 0.5, 0.3333, 0.228], ["C", 0.6667, 0.6667, 0.228], ["C", 0.8333, 0.0, 0.228], ["C", 0.6667, 0.1667, 0.228], ["C", 0.8333, 0.5, 0.228], ["C", 0.0, 0.8333, 0.228], ["C", 0.0, 0.3333, 0.228], ["H", 0.1667, 0.6667, 0.2508], ["H", 0.3333, 0.0, 0.2508], ["H", 0.1667, 0.1667, 0.2508], ["H", 0.3333, 0.5, 0.2508], ["H", 0.5, 0.8333, 0.2508], ["H", 0.5, 0.3333, 0.2508], ["H", 0.6667, 0.6667, 0.2508], ["H", 0.8333, 0.0, 0.2508], ["H", 0.6667, 0.1667, 0.2508], ["H", 0.8333, 0.5, 0.2508], ["H", 0.0, 0.8333, 0.2508], ["H", 0.0, 0.3333, 0.2508], ["O", 0.0281, 0.1801, 0.917], ["Mg", 0.0477, 0.0584, 0.7701], ["N", 0.3575, 0.1647, 0.715], ["O", 0.7142, 0.1369, 0.7741], ["O", 0.5454, 0.0469, 0.9003], ["O", 0.8442, 0.9421, 0.7625], ["O", 0.9527, 0.2128, 0.6797], ["B", 0.1253, 0.3738, 0.7424], ["O", 0.3156, 0.7016, 0.7326], ["O", 0.3748, 0.3717, 0.8511], ["Mg", 0.0862, 0.8261, 0.8277], ["B", 0.9929, 0.2748, 0.9064], ["B", 0.9127, 0.3272, 0.9524], ["Mg", 0.4528, 0.7677, 0.8486], ["O", 0.1138, 0.4893, 0.7543], ["N", 0.8207, 0.1835, 0.6218], ["B", 0.4024, 0.0247, 0.8367], ["Mg", 0.8594, 0.5344, 0.6427], ["O", 0.8469, 0.5368, 0.8873], ["O", 0.0896, 0.0269, 0.7137], ["Mg", 0.1193, 0.2142, 0.7008], ["B", 0.8707, 0.6176, 0.7336], ["B", 0.0553, 0.0769, 0.8311], ["B", 0.5692, 0.5589, 0.6889], ["Mg", 0.8167, 0.0085, 0.6422], ["O", 0.852, 0.19, 0.9658], ["O", 0.0221, 0.3451, 0.881], ["B", 0.3547, 0.1868, 0.6853], ["O", 0.0767, 0.1787, 0.848], ["B", 0.5154, 0.7296, 0.7997], ["O", 0.8586, 0.7256, 0.7228], ["O", 0.783, 0.8793, 0.677], ["O", 0.4906, 0.6178, 0.6748], ["N", 0.5039, 0.4988, 0.6212], ["O", 0.8457, 0.1171, 0.8112], ["O", 0.477, 0.9931, 0.6187], ["Mg", 0.0344, 0.3835, 0.6452], ["B", 0.0225, 0.8249, 0.6316], ["Mg", 0.809, 0.3444, 0.8897], ["N", 0.1075, 0.4611, 0.8255], ["B", 0.8089, 0.2061, 0.7981], ["Mg", 0.8586, 0.0152, 0.939], ["B", 0.9322, 0.661, 0.8775], ["O", 0.2083, 0.0373, 0.7568], ["O", 0.347, 0.6134, 0.8771], ["Mg", 0.3355, 0.5827, 0.7021], ["Mg", 0.8231, 0.0925, 0.7425], ["B", 0.1978, 0.6358, 0.7495], ["N", 0.8546, 0.4913, 0.7185], ["B", 0.7592, 0.3418, 0.728], ["B", 0.6114, 0.16, 0.7598], ["O", 0.8072, 0.8224, 0.9241], ["B", 0.176, 0.6795, 0.6705], ["N", 0.0207, 0.9697, 0.8128], ["N", 0.9812, 0.4666, 0.9637], ["O", 0.8953, 0.3955, 0.6749], ["O", 0.4879, 0.0283, 0.7536], ["Mg", 0.5496, 0.0935, 0.6958], ["B", 0.397, 0.2671, 0.8469], ["Mg", 0.4109, 0.9329, 0.9302], ["B", 0.7416, 0.2482, 0.6244], ["O", 0.4654, 0.5169, 0.9651], ["N", 0.7689, 0.2232, 0.7134], ["O", 0.5531, 0.5464, 0.7182], ["O", 0.3446, 0.6736, 0.6183], ["N", 0.4245, 0.1622, 0.8431], ["Mg", 0.4762, 0.8406, 0.642], ["O", 0.3176, 0.5148, 0.9241], ["B", 0.333, 0.5117, 0.9546], ["O", 0.0746, 0.9216, 0.654], ["O", 0.1445, 0.8393, 0.6162], ["Mg", 0.1558, 0.6474, 0.9467], ["Mg", 0.5067, 0.3342, 0.641], ["N", 0.0013, 0.6202, 0.8082], ["B", 0.2192, 0.0722, 0.7283], ["O", 0.8062, 0.6759, 0.9643], ["O", 0.6986, 0.834, 0.9659], ["Mg", 0.1617, 0.1509, 0.6366], ["Mg", 0.7126, 0.7635, 0.7417], ["B", 0.5893, 0.0721, 0.8735], ["O", 0.4468, 0.159, 0.6684], ["O", 0.6155, 0.9666, 0.6737], ["O", 0.6135, 0.7969, 0.8213], ["O", 0.2988, 0.7296, 0.9158], ["O", 0.198, 0.5564, 0.6693], ["O", 0.3157, 0.6302, 0.9674], ["B", 0.6845, 0.9091, 0.6898], ["Mg", 0.8012, 0.9187, 0.8033], ["O", 0.1539, 0.7247, 0.7639], ["Mg", 0.501, 0.8493, 0.7471], ["O", 0.2735, 0.2398, 0.6719], ["O", 0.8978, 0.3074, 0.9225], ["O", 0.3252, 0.168, 0.9634], ["O", 0.3297, 0.159, 0.6183], ["B", 0.869, 0.2676, 0.6901], ["O", 0.6584, 0.841, 0.6205], ["N", 0.8743, 0.7152, 0.6233], ["Mg", 0.6686, 0.6747, 0.6415], ["O", 0.1844, 0.8244, 0.9633], ["O", 0.9986, 0.5054, 0.6192], ["N", 0.6826, 0.333, 0.6221], ["O", 0.5572, 0.7405, 0.7717], ["O", 0.3935, 0.3718, 0.7731], ["O", 0.6177, 0.5041, 0.8029], ["O", 0.2954, 0.8136, 0.6655], ["B", 0.236, 0.5614, 0.8153], ["O", 0.6497, 0.5202, 0.672], ["O", 0.2025, 0.3644, 0.966], ["O", 0.9815, 0.0315, 0.6173], ["Mg", 0.2178, 0.4067, 0.8614], ["O", 0.2192, 0.399, 0.7207], ["O", 0.8943, 0.6189, 0.7633], ["O", 0.0213, 0.7806, 0.8668], ["O", 0.726, 0.1775, 0.8651], ["B", 0.9871, 0.4761, 0.814], ["Mg", 0.9195, 0.2383, 0.8449], ["Mg", 0.4832, 0.3525, 0.7368], ["O", 0.1679, 0.3395, 0.6215], ["B", 0.9337, 0.5238, 0.6921], ["B", 0.0185, 0.6528, 0.7793], ["Mg", 0.7601, 0.4537, 0.7899], ["O", 0.4883, 0.9748, 0.8511], ["N", 0.3657, 0.6624, 0.8086], ["B", 0.7686, 0.7675, 0.9496], ["Mg", 0.1738, 0.1866, 0.9452], ["Mg", 0.31, 0.98, 0.6416], ["N", 0.6523, 0.3063, 0.7508], ["Mg", 0.3462, 0.5196, 0.6401], ["Mg", 0.9768, 0.8434, 0.6906], ["O", 0.0338, 0.2325, 0.75], ["O", 0.3006, 0.9291, 0.8174], ["O", 0.6569, 0.8943, 0.7191], ["N", 0.8509, 0.3484, 0.8074], ["B", 0.3263, 0.6243, 0.9058], ["N", 0.0321, 0.6583, 0.6798], ["B", 0.4991, 0.4392, 0.7897], ["O", 0.0077, 0.0307, 0.9657], ["O", 0.5158, 0.003, 0.9644], ["Mg", 0.2996, 0.9478, 0.776]]}, "structure_after_r2scan": {"lattice_angstrom": [[9.228, 5.328, 0.0], [-9.228, 5.328, 0.0], [0.0, 0.0, 46.93]], "sites_fractional": [["Si", 0.0002, 0.5018, 0.5848], ["Si", 0.1615, 0.8326, 0.5811], ["Si", 0.996, 0.0036, 0.5831], ["Si", 0.1691, 0.3342, 0.5846], ["Si", 0.3351, 0.6657, 0.5839], ["Si", 0.3333, 0.1638, 0.5833], ["Si", 0.5023, 0.4983, 0.586], ["Si", 0.6625, 0.8319, 0.5848], ["Si", 0.4941, 0.9954, 0.5839], ["Si", 0.6683, 0.3336, 0.5836], ["Si", 0.8389, 0.6745, 0.5856], ["Si", 0.8318, 0.1656, 0.5839], ["C", 0.1665, 0.6663, 0.5708], ["C", 0.331, 0.9981, 0.5697], ["C", 0.1673, 0.1678, 0.5709], ["C", 0.3339, 0.4985, 0.5709], ["C", 0.4992, 0.8329, 0.5702], ["C", 0.5006, 0.3312, 0.5709], ["C", 0.6683, 0.668, 0.5718], ["C", 0.8287, 0.9993, 0.5706], ["C", 0.6646, 0.1647, 0.5707], ["C", 0.834, 0.5032, 0.5715], ["C", 0.9981, 0.8374, 0.5694], ["C", 0.0006, 0.3333, 0.5717], ["Si", 0.1666, 0.6661, 0.5304], ["Si", 0.3332, 0.9998, 0.5299], ["Si", 0.167, 0.1672, 0.5304], ["Si", 0.3335, 0.4994, 0.5307], ["Si", 0.5001, 0.8331, 0.5303], ["Si", 0.5003, 0.3331, 0.5306], ["Si", 0.6671, 0.6669, 0.5311], ["Si", 0.8319, 0.9996, 0.5303], ["Si", 0.666, 0.1659, 0.5304], ["Si", 0.8332, 0.501, 0.5308], ["Si", 0.9988, 0.8339, 0.5298], ["Si", 0.0004, 0.3334, 0.5307], ["C", 0.1667, 0.5, 0.517], ["C", 0.3333, 0.8333, 0.517], ["C", 0.1667, 1.0, 0.517], ["C", 0.3333, 0.3333, 0.517], ["C", 0.5, 0.6667, 0.517], ["C", 0.5, 0.1667, 0.517], ["C", 0.6667, 0.5, 0.517], ["C", 0.8333, 0.8333, 0.517], ["C", 0.6667, 1.0, 0.517], ["C", 0.8333, 0.3333, 0.517], ["C", 0.0, 0.6667, 0.517], ["C", 0.0, 0.1667, 0.517], ["Si", 0.1667, 0.5, 0.4766], ["Si", 0.3333, 0.8333, 0.4766], ["Si", 0.1667, 1.0, 0.4766], ["Si", 0.3333, 0.3333, 0.4766], ["Si", 0.5, 0.6667, 0.4766], ["Si", 0.5, 0.1667, 0.4766], ["Si", 0.6667, 0.5, 0.4766], ["Si", 0.8333, 0.8333, 0.4766], ["Si", 0.6667, 1.0, 0.4766], ["Si", 0.8333, 0.3333, 0.4766], ["Si", 0.0, 0.6667, 0.4766], ["Si", 0.0, 0.1667, 0.4766], ["C", 0.1667, 0.6667, 0.4632], ["C", 0.3333, 0.0, 0.4632], ["C", 0.1667, 0.1667, 0.4632], ["C", 0.3333, 0.5, 0.4632], ["C", 0.5, 0.8333, 0.4632], ["C", 0.5, 0.3333, 0.4632], ["C", 0.6667, 0.6667, 0.4632], ["C", 0.8333, 0.0, 0.4632], ["C", 0.6667, 0.1667, 0.4632], ["C", 0.8333, 0.5, 0.4632], ["C", 0.0, 0.8333, 0.4632], ["C", 0.0, 0.3333, 0.4632], ["Si", 0.1667, 0.6667, 0.423], ["Si", 0.3333, 0.0, 0.423], ["Si", 0.1667, 0.1667, 0.423], ["Si", 0.3333, 0.5, 0.423], ["Si", 0.5, 0.8333, 0.423], ["Si", 0.5, 0.3333, 0.423], ["Si", 0.6667, 0.6667, 0.423], ["Si", 0.8333, 0.0, 0.423], ["Si", 0.6667, 0.1667, 0.423], ["Si", 0.8333, 0.5, 0.423], ["Si", 0.0, 0.8333, 0.423], ["Si", 0.0, 0.3333, 0.423], ["C", 1.0, 0.5, 0.4097], ["C", 0.1667, 0.8333, 0.4097], ["C", 0.0, 0.0, 0.4097], ["C", 0.1667, 0.3333, 0.4097], ["C", 0.3333, 0.6667, 0.4097], ["C", 0.3333, 0.1667, 0.4097], ["C", 0.5, 0.5, 0.4097], ["C", 0.6667, 0.8333, 0.4097], ["C", 0.5, 1.0, 0.4097], ["C", 0.6667, 0.3333, 0.4097], ["C", 0.8333, 0.6667, 0.4097], ["C", 0.8333, 0.1667, 0.4097], ["Si", 1.0, 0.5, 0.3693], ["Si", 0.1667, 0.8333, 0.3693], ["Si", 0.0, 0.0, 0.3693], ["Si", 0.1667, 0.3333, 0.3693], ["Si", 0.3333, 0.6667, 0.3693], ["Si", 0.3333, 0.1667, 0.3693], ["Si", 0.5, 0.5, 0.3693], ["Si", 0.6667, 0.8333, 0.3693], ["Si", 0.5, 1.0, 0.3693], ["Si", 0.6667, 0.3333, 0.3693], ["Si", 0.8333, 0.6667, 0.3693], ["Si", 0.8333, 0.1667, 0.3693], ["C", 0.1667, 0.6667, 0.3559], ["C", 0.3333, 0.0, 0.3559], ["C", 0.1667, 0.1667, 0.3559], ["C", 0.3333, 0.5, 0.3559], ["C", 0.5, 0.8333, 0.3559], ["C", 0.5, 0.3333, 0.3559], ["C", 0.6667, 0.6667, 0.3559], ["C", 0.8333, 0.0, 0.3559], ["C", 0.6667, 0.1667, 0.3559], ["C", 0.8333, 0.5, 0.3559], ["C", 0.0, 0.8333, 0.3559], ["C", 0.0, 0.3333, 0.3559], ["H", 0.1667, 0.6667, 0.3331], ["H", 0.3333, 0.0, 0.3331], ["H", 0.1667, 0.1667, 0.3331], ["H", 0.3333, 0.5, 0.3331], ["H", 0.5, 0.8333, 0.3331], ["H", 0.5, 0.3333, 0.3331], ["H", 0.6667, 0.6667, 0.3331], ["H", 0.8333, 0.0, 0.3331], ["H", 0.6667, 0.1667, 0.3331], ["H", 0.8333, 0.5, 0.3331], ["H", 0.0, 0.8333, 0.3331], ["H", 0.0, 0.3333, 0.3331], ["Si", 0.9974, 0.4919, 0.9991], ["Si", 0.1727, 0.8328, 0.9968], ["Si", 0.0037, 0.0037, 0.9998], ["Si", 0.1736, 0.337, 0.0014], ["Si", 0.3315, 0.6611, 0.0016], ["Si", 0.3319, 0.1622, 0.9973], ["Si", 0.4952, 0.5041, 0.9994], ["Si", 0.6697, 0.8318, 0.0004], ["Si", 0.5008, 0.9983, 0.9978], ["Si", 0.6659, 0.3337, 0.0065], ["Si", 0.8291, 0.6694, 0.9989], ["Si", 0.8386, 0.1691, 0.0012], ["C", 0.1637, 0.6634, 0.0126], ["C", 0.3353, 0.9993, 0.0122], ["C", 0.1702, 0.168, 0.0135], ["C", 0.3342, 0.5, 0.0159], ["C", 0.501, 0.832, 0.0124], ["C", 0.4984, 0.3343, 0.0115], ["C", 0.6646, 0.6646, 0.0139], ["C", 0.8338, 0.0008, 0.0135], ["C", 0.6684, 0.167, 0.0129], ["C", 0.8338, 0.5025, 0.0122], ["C", 0.0022, 0.8329, 0.0113], ["C", 0.0031, 0.3324, 0.0142], ["Si", 0.1659, 0.666, 0.053], ["Si", 0.3327, 0.9992, 0.0525], ["Si", 0.1672, 0.1664, 0.0533], ["Si", 0.3336, 0.5002, 0.0546], ["Si", 0.4998, 0.8328, 0.0531], ["Si", 0.4988, 0.3334, 0.0536], ["Si", 0.6657, 0.6663, 0.0537], ["Si", 0.8338, 0.0003, 0.0536], ["Si", 0.6664, 0.1659, 0.0541], ["Si", 0.834, 0.5014, 0.0539], ["Si", 0.0009, 0.8335, 0.0525], ["Si", 0.0015, 0.3333, 0.0539], ["C", 0.1667, 0.5, 0.0669], ["C", 0.3333, 0.8333, 0.0669], ["C", 0.1667, 1.0, 0.0669], ["C", 0.3333, 0.3333, 0.0669], ["C", 0.5, 0.6667, 0.0669], ["C", 0.5, 0.1667, 0.0669], ["C", 0.6667, 0.5, 0.0669], ["C", 0.8333, 0.8333, 0.0669], ["C", 0.6667, 1.0, 0.0669], ["C", 0.8333, 0.3333, 0.0669], ["C", 0.0, 0.6667, 0.0669], ["C", 0.0, 0.1667, 0.0669], ["Si", 0.1667, 0.5, 0.1073], ["Si", 0.3333, 0.8333, 0.1073], ["Si", 0.1667, 1.0, 0.1073], ["Si", 0.3333, 0.3333, 0.1073], ["Si", 0.5, 0.6667, 0.1073], ["Si", 0.5, 0.1667, 0.1073], ["Si", 0.6667, 0.5, 0.1073], ["Si", 0.8333, 0.8333, 0.1073], ["Si", 0.6667, 1.0, 0.1073], ["Si", 0.8333, 0.3333, 0.1073], ["Si", 0.0, 0.6667, 0.1073], ["Si", 0.0, 0.1667, 0.1073], ["C", 0.1667, 0.6667, 0.1207], ["C", 0.3333, 0.0, 0.1207], ["C", 0.1667, 0.1667, 0.1207], ["C", 0.3333, 0.5, 0.1207], ["C", 0.5, 0.8333, 0.1207], ["C", 0.5, 0.3333, 0.1207], ["C", 0.6667, 0.6667, 0.1207], ["C", 0.8333, 0.0, 0.1207], ["C", 0.6667, 0.1667, 0.1207], ["C", 0.8333, 0.5, 0.1207], ["C", 0.0, 0.8333, 0.1207], ["C", 0.0, 0.3333, 0.1207], ["Si", 0.1667, 0.6667, 0.161], ["Si", 0.3333, 0.0, 0.161], ["Si", 0.1667, 0.1667, 0.161], ["Si", 0.3333, 0.5, 0.161], ["Si", 0.5, 0.8333, 0.161], ["Si", 0.5, 0.3333, 0.161], ["Si", 0.6667, 0.6667, 0.161], ["Si", 0.8333, 0.0, 0.161], ["Si", 0.6667, 0.1667, 0.161], ["Si", 0.8333, 0.5, 0.161], ["Si", 0.0, 0.8333, 0.161], ["Si", 0.0, 0.3333, 0.161], ["C", 1.0, 0.5, 0.1743], ["C", 0.1667, 0.8333, 0.1743], ["C", 0.0, 0.0, 0.1743], ["C", 0.1667, 0.3333, 0.1743], ["C", 0.3333, 0.6667, 0.1743], ["C", 0.3333, 0.1667, 0.1743], ["C", 0.5, 0.5, 0.1743], ["C", 0.6667, 0.8333, 0.1743], ["C", 0.5, 1.0, 0.1743], ["C", 0.6667, 0.3333, 0.1743], ["C", 0.8333, 0.6667, 0.1743], ["C", 0.8333, 0.1667, 0.1743], ["Si", 1.0, 0.5, 0.2146], ["Si", 0.1667, 0.8333, 0.2146], ["Si", 0.0, 0.0, 0.2146], ["Si", 0.1667, 0.3333, 0.2146], ["Si", 0.3333, 0.6667, 0.2146], ["Si", 0.3333, 0.1667, 0.2146], ["Si", 0.5, 0.5, 0.2146], ["Si", 0.6667, 0.8333, 0.2146], ["Si", 0.5, 1.0, 0.2146], ["Si", 0.6667, 0.3333, 0.2146], ["Si", 0.8333, 0.6667, 0.2146], ["Si", 0.8333, 0.1667, 0.2146], ["C", 0.1667, 0.6667, 0.228], ["C", 0.3333, 0.0, 0.228], ["C", 0.1667, 0.1667, 0.228], ["C", 0.3333, 0.5, 0.228], ["C", 0.5, 0.8333, 0.228], ["C", 0.5, 0.3333, 0.228], ["C", 0.6667, 0.6667, 0.228], ["C", 0.8333, 0.0, 0.228], ["C", 0.6667, 0.1667, 0.228], ["C", 0.8333, 0.5, 0.228], ["C", 0.0, 0.8333, 0.228], ["C", 0.0, 0.3333, 0.228], ["H", 0.1667, 0.6667, 0.2508], ["H", 0.3333, 0.0, 0.2508], ["H", 0.1667, 0.1667, 0.2508], ["H", 0.3333, 0.5, 0.2508], ["H", 0.5, 0.8333, 0.2508], ["H", 0.5, 0.3333, 0.2508], ["H", 0.6667, 0.6667, 0.2508], ["H", 0.8333, 0.0, 0.2508], ["H", 0.6667, 0.1667, 0.2508], ["H", 0.8333, 0.5, 0.2508], ["H", 0.0, 0.8333, 0.2508], ["H", 0.0, 0.3333, 0.2508], ["O", 0.0232, 0.1698, 0.9188], ["Mg", 0.0508, 0.0032, 0.7713], ["N", 0.3679, 0.1174, 0.7153], ["O", 0.7219, 0.0859, 0.7752], ["O", 0.5219, 0.0581, 0.9017], ["O", 0.8478, 0.8914, 0.7632], ["O", 0.9392, 0.1467, 0.68], ["B", 0.1186, 0.3238, 0.7424], ["O", 0.3096, 0.6525, 0.7337], ["O", 0.3553, 0.3208, 0.8529], ["Mg", 0.0668, 0.7548, 0.8309], ["B", 0.9895, 0.2618, 0.906], ["B", 0.9133, 0.3225, 0.9515], ["Mg", 0.4483, 0.7309, 0.8469], ["O", 0.1098, 0.4381, 0.7556], ["N", 0.8224, 0.1731, 0.6225], ["B", 0.382, 0.9722, 0.8401], ["Mg", 0.8493, 0.5237, 0.6435], ["O", 0.7692, 0.4451, 0.8863], ["O", 0.1015, 0.9807, 0.7165], ["Mg", 0.1075, 0.157, 0.7026], ["B", 0.8713, 0.5694, 0.7342], ["B", 0.0397, 0.009, 0.8341], ["B", 0.5751, 0.5175, 0.6897], ["Mg", 0.8243, 0.9928, 0.6434], ["O", 0.8517, 0.1861, 0.9655], ["O", 0.0245, 0.3161, 0.8797], ["B", 0.3578, 0.1526, 0.6861], ["O", 0.0516, 0.1037, 0.852], ["B", 0.5157, 0.681, 0.7991], ["O", 0.8712, 0.6842, 0.7234], ["O", 0.7506, 0.8335, 0.6741], ["O", 0.4814, 0.5632, 0.6782], ["N", 0.5086, 0.4918, 0.6215], ["O", 0.8293, 0.0509, 0.8153], ["O", 0.4756, 0.984, 0.6185], ["Mg", 0.0343, 0.372, 0.6426], ["B", 0.0169, 0.8139, 0.6319], ["Mg", 0.7154, 0.254, 0.8991], ["N", 0.1178, 0.4127, 0.8239], ["B", 0.8062, 0.1459, 0.801], ["Mg", 0.8579, 0.007, 0.9398], ["B", 0.8715, 0.5627, 0.8771], ["O", 0.224, 0.9975, 0.7591], ["O", 0.3396, 0.5907, 0.8768], ["Mg", 0.3203, 0.5367, 0.7017], ["Mg", 0.822, 0.0386, 0.7431], ["B", 0.1923, 0.5852, 0.7508], ["N", 0.8561, 0.4442, 0.719], ["B", 0.7646, 0.2941, 0.7294], ["B", 0.616, 0.1085, 0.762], ["O", 0.8024, 0.814, 0.9239], ["B", 0.1734, 0.6523, 0.6694], ["N", 0.0146, 0.9083, 0.8145], ["N", 0.9794, 0.4619, 0.9629], ["O", 0.9114, 0.3508, 0.6769], ["O", 0.4882, 0.9774, 0.7578], ["Mg", 0.5388, 0.0626, 0.6982], ["B", 0.3767, 0.2158, 0.8484], ["Mg", 0.3903, 0.9246, 0.9329], ["B", 0.7409, 0.2359, 0.6247], ["O", 0.466, 0.5147, 0.9653], ["N", 0.7711, 0.1761, 0.7144], ["O", 0.5722, 0.4983, 0.7189], ["O", 0.3467, 0.664, 0.6182], ["N", 0.4037, 0.1109, 0.8437], ["Mg", 0.4753, 0.832, 0.6414], ["O", 0.3163, 0.5064, 0.9244], ["B", 0.3324, 0.5066, 0.9549], ["O", 0.064, 0.8964, 0.6562], ["O", 0.1421, 0.8378, 0.616], ["Mg", 0.154, 0.6389, 0.9456], ["Mg", 0.5095, 0.3216, 0.641], ["N", 0.9917, 0.557, 0.8084], ["B", 0.2329, 0.0291, 0.7304], ["O", 0.8042, 0.6703, 0.9643], ["O", 0.6991, 0.8309, 0.9659], ["Mg", 0.1645, 0.1452, 0.6376], ["Mg", 0.7169, 0.7153, 0.7412], ["B", 0.569, 0.0322, 0.8765], ["O", 0.4546, 0.1401, 0.6679], ["O", 0.5842, 0.922, 0.6779], ["O", 0.6079, 0.74, 0.8218], ["O", 0.3003, 0.7219, 0.9148], ["O", 0.2053, 0.5359, 0.6678], ["O", 0.3136, 0.6255, 0.9671], ["B", 0.6631, 0.8646, 0.6903], ["Mg", 0.7976, 0.8604, 0.8039], ["O", 0.1454, 0.6724, 0.7648], ["Mg", 0.4985, 0.7979, 0.748], ["O", 0.2681, 0.1996, 0.6748], ["O", 0.8948, 0.3001, 0.9215], ["O", 0.3263, 0.1637, 0.9633], ["O", 0.3301, 0.1529, 0.6186], ["B", 0.8705, 0.2168, 0.691], ["O", 0.6585, 0.8362, 0.6202], ["N", 0.8713, 0.7049, 0.6229], ["Mg", 0.6716, 0.6675, 0.643], ["O", 0.1939, 0.8227, 0.9625], ["O", 0.9956, 0.4994, 0.6196], ["N", 0.6846, 0.323, 0.6219], ["O", 0.5633, 0.6896, 0.7715], ["O", 0.3987, 0.3223, 0.7732], ["O", 0.6122, 0.4359, 0.8062], ["O", 0.2819, 0.7909, 0.6643], ["B", 0.2397, 0.5193, 0.8128], ["O", 0.661, 0.4952, 0.6705], ["O", 0.2032, 0.3604, 0.9663], ["O", 0.9875, 0.0199, 0.6177], ["Mg", 0.215, 0.3816, 0.862], ["O", 0.2039, 0.3516, 0.7191], ["O", 0.8854, 0.5651, 0.7643], ["O", 0.9756, 0.6781, 0.8676], ["O", 0.7135, 0.1119, 0.8708], ["B", 0.988, 0.4164, 0.815], ["Mg", 0.9012, 0.1722, 0.8499], ["Mg", 0.4963, 0.3067, 0.7381], ["O", 0.1709, 0.3305, 0.6212], ["B", 0.935, 0.4766, 0.6925], ["B", 0.0099, 0.5976, 0.78], ["Mg", 0.7643, 0.3994, 0.7929], ["O", 0.4703, 0.9285, 0.8561], ["N", 0.3653, 0.6302, 0.8057], ["B", 0.7659, 0.7606, 0.9496], ["Mg", 0.1727, 0.1818, 0.9458], ["Mg", 0.3088, 0.9678, 0.6413], ["N", 0.6582, 0.255, 0.7526], ["Mg", 0.349, 0.509, 0.6399], ["Mg", 0.0068, 0.798, 0.6929], ["O", 0.0335, 0.1808, 0.75], ["O", 0.2855, 0.8677, 0.8215], ["O", 0.6557, 0.8472, 0.72], ["N", 0.85, 0.2878, 0.8106], ["B", 0.3233, 0.612, 0.9053], ["N", 0.0259, 0.6149, 0.6798], ["B", 0.4981, 0.3794, 0.7915], ["O", 0.0081, 0.0224, 0.9658], ["O", 0.5187, 0.0047, 0.9642], ["Mg", 0.2987, 0.8952, 0.7797]]}, "definitions": "The barrier for holes is the channel's valence edge less the insulator's, and that for electrons is the insulator's conduction edge less the channel's. By our own rule, the glass's valence edge passes over one filled level for every 20 anions, which in oxides usually puts it 0.2 to 0.7 eV under the highest, and with nitrogen can put it further. Its conduction edge passes over up to as many empty levels that are spread over fewer than ten atoms.", "run_times": ["r²SCAN and HSE06 on the channel's crystal (8 atoms): 8 s on 16 vCPUs (Intel Xeon).", "melt, quench and vibrations of the glass with PET-MAD, 6 runs (137 atoms): 1,331 to 2,767 s each on 4 vCPUs (AMD EPYC, Intel Xeon).", "r²SCAN relaxation of the glass in the DFT code, 6 runs (137 atoms): 206 to 700 s each on 16 vCPUs (AMD EPYC, Intel Xeon).", "levels of the glass in the DFT code, once with HSE06 and twice with dielectric-dependent PBE0, 6 runs (137 atoms): 286 to 802 s each on 16 vCPUs (AMD EPYC, Intel Xeon).", "melt and quench of the insulator on the channel with PET-MAD, 10 runs (307 atoms): 1,260 to 2,042 s each on 16 vCPUs (AMD EPYC).", "r²SCAN relaxation of the stack in the DFT code, 10 runs (403 atoms): 172 to 356 s each on 16 vCPUs (AMD EPYC, Intel Xeon)."]}